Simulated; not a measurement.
{"formula": "VCr", "space_group": "Imma", "property": "Bader charges", "method": {"name": "r²SCAN, with Bader's analysis of the density", "program": "our DFT code", "known_error": "In our tests on over 100 crystals, our DFT code's and VASP's mean charges of an element differed by 0.01 e in the median, and by about 0.3 e at most, in perchlorates, where our DFT code's match a calculation with all the electrons."}, "notes": ["A Bader charge is not an oxidation state: in a salt it's usually smaller, and in an alloy it also counts how the atoms share the space.", "Our own script averages the atoms' charges, and gives any maximum of the density on a bond between two like atoms of a non-metal or metalloid to those atoms.", "Electrons between the atoms, as in an electride, count as an atom's unless the density has a maximum there.", "The remaining notes are on the crystal's structure and ground state.", "r²SCAN puts the magnetic metals Cr, Fe and Co too low in energy beside many of their compounds, so one that has been made can seem unstable, most of all where that element is among its competing phases.", "r²SCAN can give a metal moments that are too large, or that the real one lacks, and can choose the wrong order."], "values": {"mean_charges_e": {"V": 0.4, "Cr": -0.4}, "mean_basin_volumes_Å3": {"V": 11.6, "Cr": 13.6}}, "structure": {"cell": {"a": 2.938, "b": 4.082, "c": 8.397}, "sites": [["V", "4e", 0, 0.25, 0.1196], ["Cr", "4e", 0, 0.25, 0.629]], "relaxed_in": "r²SCAN", "starting_structure": "a calculated one from the Open Quantum Materials Database"}, "ground_state": {"method": "r²SCAN", "program": "our DFT code", "energy_above_hull_meV_per_atom": 36, "magnetic_order": "antiferromagnetic"}, "notes_on_the_results": {"notes": ["The remaining notes are on the crystal's structure and ground state.", "Another structure of this formula, one built by analogy with a form of VMn, in space group Pm-3m, lies 6 meV per atom below the crystal."]}, "run_times": {"this_property": ["Our DFT code, r²SCAN single point with Bader charges (8 atoms, 2,160 k-points, spin-polarised): 46 s on 16 vCPUs (AMD EPYC)."]}}